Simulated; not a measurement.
{"formula": "Bi(SH)S", "space_group": "Pnma", "property": "relaxed structure and formation energy", "method": {"name": "r²SCAN+rVV10", "program": "dft", "known_error": "On molecular and organic crystals with hydrogen in our tests, none with a Hubbard U, it put 14 formation energies 0.1 eV per atom below their measured enthalpies, and made volumes 5% too small, on average. Its competing phases and elements may have used any of our builds. Put on one zero, their energies agreed within 0.13 meV per atom in nine of ten, but about one magnetic run in fifty ended in another state."}, "notes": ["A learned potential took the relaxation's first steps, and DFT finished it. No distortion of lower symmetry was looked for, except any that an order of spins or orbitals brings, so the crystal may be unstable against one.", "The values with spin–orbit coupling rest on a further run, with no atom moved. All the others leave it out. In our tests on four compounds of Pb, formation energies lay 0.12 eV per atom below measured enthalpies on average without the coupling, and 0.03 below with it.", "The hull is built from a list of measured and predicted phases of these elements, in the same method. Most of those were relaxed by a learned potential and then loosely by DFT, which in a few left the potential's cell as it was.", "Without spin–orbit coupling, which lowers free atoms of Tl, Pb, Bi and Po, the cohesive energy is too high.", "The formation energy leaves out zero-point energy, which matters with so much hydrogen.", "A label such as S1 counts that element's sites, in the structure's order.", "The formation energy is relative to rhombohedral Bi, H₂ molecules and orthorhombic S₈.", "Our list of phases has no other structure of this formula, so none was compared.", "Without spin–orbit coupling, the gap in r²SCAN+rVV10 of a compound of Pb, Bi or Po can be far wider than the real one, as it is in PbTe and Bi₂Te₃.", "With spin–orbit coupling a gap in r²SCAN+rVV10 is usually too narrow, so it needn't be nearer the real one than the gap without."], "structure": {"cell": {"a": 7.361, "b": 4.002, "c": 11.406}, "sites": [["Bi", "4c", 0.1251, 0.25, 0.128], ["H", "4c", 0.422, 0.25, 0.858], ["S", "4c", 0.0479, 0.25, 0.7281], ["S", "4c", 0.3005, 0.25, 0.4652]], "relaxed_in": "r²SCAN+rVV10", "before_relaxation": {"source": "a guess, made by putting other elements into another crystal's structure, and relaxing or resizing it with learned potentials", "space_group": "Pnma", "cell": {"a": 7.794, "b": 4.058, "c": 11.332}, "sites": [["Bi", "4c", 0.1118, 0.25, 0.1308], ["H", "4c", 0.4241, 0.25, 0.8587], ["S", "4c", 0.0454, 0.25, 0.7261], ["S", "4c", 0.3119, 0.25, 0.4664]]}}, "values": {"formation_energy_eV_per_atom": -0.364, "energy_above_hull_meV_per_atom": 0, "cohesive_energy_eV_per_atom": 3.12, "band_gap_eV": 2.09, "gap_is_direct": false, "least_direct_gap_eV": 2.41, "density_g_per_cm3": 5.42, "volume_Å3_per_atom": 21.0, "magnetic_order": "none", "formation_energy_with_spin_orbit_eV_per_atom": -0.283, "band_gap_with_spin_orbit_eV": 1.27, "least_direct_gap_with_spin_orbit_eV": 1.62, "dimensions_of_bonding": 1, "is_polar": false, "nearest_neighbours_Å": {"H–S": 1.35, "Bi–S": 2.62}, "neighbours": {"Bi": "7 S (5 at 2.62 to 2.88 and 2 at 3.33 Å)", "H": "1 S at 1.35 Å, facing 2 S at 2.86 Å (S–H···S 135°)", "S1": "1 H at 1.35 Å and 4 Bi (2 at 2.88 and 2 at 3.33 Å, the nearest two 88° apart)", "S2": "3 Bi (1 at 2.62 and 2 at 2.78 Å)"}, "shortest_distances_of_other_pairs_Å": {"Bi–Bi": 3.99}, "lowest_mixture_of_other_formulas": [{"formula": "Bi2S3", "space_group": "Pnma", "share_of_atoms": 0.625, "formation_energy_eV_per_atom": -0.454, "structure_is_from": "the Materials Project"}, {"formula": "H2S", "space_group": "Pbcm", "share_of_atoms": 0.375, "formation_energy_eV_per_atom": -0.175, "structure_is_from": "the Materials Project"}], "energy_above_that_mixture_meV_per_atom": -14}, "notes_on_the_results": {"notes": ["Through its 7 S, Bi shares faces with 2 Bi, edges with 4 Bi, and corners with 4 Bi.", "The strongest bonds, judged by their lengths, form chains, and the shortest contact between those is H–S at 2.86 Å. Between atoms other than H it is Bi–S at 3.33 Å.", "No moments survive from a start with parallel spins.", "The band gap is indirect, from a point near k = (0.19, 0.27, 0.02) to a point near k = (0.21, 0, 0.2). The least direct gap lies at a point near k = (0.32, 0.25, 0). Here k is in the reciprocal axes of the conventional cell."]}, "run_times": {"relaxation_and_ground_state": ["The learned potential PET-MAD, first guess at the structure, which DFT may not use (16 atoms): 14 s on 4 vCPUs (AMD EPYC).", "r²SCAN+rVV10 single point, 2 runs (16 atoms, 24 k-points): 8 s and 11 s (spin-polarised) on 4 vCPUs (AMD EPYC).", "r²SCAN+rVV10 relaxation, 2 runs (16 atoms): 9 s (24 k-points, 12 steps) and 14 s (112 k-points, 4 steps) on 16 vCPUs.", "r²SCAN+rVV10 single point with band energies, 3 runs (16 atoms, 24 k-points): from 8 s (bands at 43 k-points) to 9 s (bands at 51 k-points) on 16 vCPUs (Intel Xeon), summing to 26 s.", "r²SCAN+rVV10 single point with band energies (16 atoms, 24 k-points, bands at 10 k-points): 8 s on 4 vCPUs (AMD EPYC).", "r²SCAN+rVV10+SOC single point with band energies, 2 runs (16 atoms, 24 k-points): 6 s (with a search for the band edges over many further k-points) and 18 s (bands at 15 k-points) on 16 vCPUs.", "Together these used 22 vCPU-minutes."]}}